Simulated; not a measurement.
{"formula": "CeO2", "space_group": "Fm-3m", "property": "the electronic and static permittivities, Born charges and optical vibrations at Γ", "method": {"name": "the dielectric response, starting from the crystal as relaxed in B3LYP", "program": "our DFT code", "run_in": "B3LYP", "as_run": ["Our DFT code calculated the response to a field and the vibrations at Γ by perturbation theory in B3LYP, for the relaxed crystal."], "by_quantity": ["birefringence: B3LYP, of the electrons alone, at long wavelengths; in size", "refractive index: B3LYP, of the electrons alone, at long wavelengths"], "in_general": "Perturbation theory gives the electronic permittivity and, except in most magnets, the Born charges. Where it can't take the ground state's functional, another stands in. Harmonic vibrations give the ions' part. Against measurements, r²SCAN's electronic permittivity was typically 5% off (HSE06's 2%), at worst 31% high or 66% low, and the top frequency 3%. Across 120 crystals, r²SCAN's static permittivity was typically 4% off below 20, and 21% above. Our DFT code gives the electrons' response and force constants. A repeat uses VASP. Our own scripts take slopes where runs give only forces or Berry phases, impose symmetry and sum rules, find the modes, and apply Gonze and Lee's formulas."}, "notes": ["Our DFT code calculated the response to a field and the vibrations at Γ by perturbation theory in B3LYP, for the relaxed crystal."], "values": {"electronic_permittivity": 5.93, "static_permittivity": 29.0, "refractive_index": 2.436, "birefringence": 0, "lowest_optical_vibration_at_Γ_in_cm⁻¹": 254, "highest_vibration_at_Γ_without_the_longitudinal_shift_in_cm⁻¹": 437, "highest_vibration_at_Γ_with_the_longitudinal_shift_in_cm⁻¹": 561}, "structure": {"cell": {"a": 5.462}, "sites": [["Ce", "4a", 0, 0, 0], ["O", "8c", 0.25, 0.25, 0.25]], "relaxed_in": "B3LYP", "starting_structure": "a measured one from the Crystallography Open Database"}, "notes_on_the_results": {"notes": ["Electronic permittivity ε∞, with the ions held: 5.93. Well below the gap and above the vibrations, the mean gives a refractive index of 2.436.", "Born charges in e, as means over directions: Ce +5.66, O −2.83.", "Static permittivity, with the ions free and the cell held: 29.0. The ions' part comes from the vibration at 254 cm⁻¹, whose kinetic energy is 81% O and 19% Ce.", "Optical vibrations at Γ, without the longitudinal shift, in cm⁻¹: 254* (×3), 437 (×3). Those marked * are infrared-active. The lowest one's kinetic energy is 81% O and 19% Ce, and the highest one's 100% O. With the field that a long polar wave brings, the highest frequency in any direction is 561 cm⁻¹, and that vibration's kinetic energy is 81% O and 19% Ce."]}, "run_times": {"this_calculation": ["Our DFT code, B3LYP DFPT Γ-point phonons with their ground state (3 atoms, 7×7×7 k-mesh): 38 s on 16 vCPUs (AMD EPYC).", "Our DFT code, B3LYP single point (3 atoms, 5×5×5 k-mesh): 5 s on 16 vCPUs (Intel Xeon).", "Our DFT code, B3LYP DFPT permittivity and Born charges with their ground state (3 atoms, 5×5×5 k-mesh): 8 s on 16 vCPUs (AMD EPYC).", "Together these used 14 vCPU-minutes."]}}